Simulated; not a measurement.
{"formula": "BaNi2In2", "space_group": "P4/nmm", "property": "plasma frequency and Fermi velocity", "method": {"name": "r²SCAN", "program": "The DFT code and BoltzTraP2 26.3.1", "known_error": "In our tests on 28 metals, its plasma frequencies missed the measured ones by 13% in the median and were mostly too high, most of all in the magnets Fe and FeSn, at 1.7 and 2.6 times the measured."}, "notes": ["BoltzTraP2 interpolated the bands from 105 irreducible k-points. The sums over the Fermi surface are at 300 K, without spin–orbit coupling. The plasma frequency is Drude's, unscreened. All electrons are taken to have one mean free path λ, which isn't calculated. Correlations that make electrons heavier are left out."], "values": {"plasma_frequency_eV": 3.85, "rms_fermi_velocity_1e5_m_per_s": 4.29, "resistivity_times_mean_free_path_1e-16_ohm_m2": 15.1, "lowest_plasma_frequency_eV": 2.64, "highest_plasma_frequency_eV": 4.32, "resistivity_times_mean_free_path_along_best_axis_1e-16_ohm_m2": 11.5, "resistivity_times_mean_free_path_along_worst_axis_1e-16_ohm_m2": 39.5}, "structure": {"origin_choice": 2, "cell": {"a": 4.651, "c": 10.37}, "sites": [["Ba", "2c", 0.25, 0.25, 0.2356], ["Ni", "2a", 0.75, 0.25, 0], ["Ni", "2c", 0.25, 0.25, 0.6258], ["In", "2b", 0.75, 0.25, 0.5], ["In", "2c", 0.25, 0.25, 0.8864]], "relaxed_in": "r²SCAN", "starting_structure": "a calculated one from the Open Quantum Materials Database"}, "ground_state": {"method": "r²SCAN", "program": "dft", "energy_above_hull_meV_per_atom": 195, "magnetic_order": "none"}, "notes_on_the_results": {"notes": ["The plasma frequency is 4.32 eV in the ab plane and 2.64 along c, with a root mean square of 3.85. On their own k-mesh, these sums have 0.69 states per eV and atom at the Fermi level.", "The resistivity times λ is 11.5 × 10⁻¹⁶ Ω m² in the ab plane and 39.5 along c, with a harmonic mean of 15.1."]}, "run_times": {"this_property": ["r²SCAN single point with band energies (10 atoms, 196 k-points, bands at 40 k-points): 36 s on 4 vCPUs (Intel Xeon).", "r²SCAN single point with band energies, 2 runs (10 atoms, 196 k-points): 10 s (bands at 105 k-points) and 20 s (bands at 320 k-points) on 16 vCPUs (Intel Xeon).", "BoltzTraP2, band interpolation and Boltzmann transport, 2 runs (10 atoms, 11 bands): 3 s (40 irreducible k-points) and 3 s (105 irreducible k-points) on 4 vCPUs (Intel Xeon).", "Together these used 11 vCPU-minutes."]}}